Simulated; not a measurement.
{"formula": "TaS5", "space_group": "P2_1/m", "property": "relaxed structure and formation energy", "method": {"name": "r²SCAN+rVV10", "program": "dft", "known_error": "On layered crystals in our tests, it missed measured formation enthalpies by 0.08 eV per atom and volumes by 1.9% on average. Its competing phases and elements may have used any of our builds. Put on one zero, their energies agreed within 0.13 meV per atom in nine of ten, but about one magnetic run in fifty ended in another state."}, "notes": ["A learned potential took the relaxation's first steps, and DFT finished it. No distortion of lower symmetry was looked for, except any that an order of spins or orbitals brings, so the crystal may be unstable against one.", "The values with spin–orbit coupling rest on a further run, with no atom moved. All the others leave it out.", "The hull is built from a list of measured and predicted phases of these elements, in the same method. Most of those were relaxed by a learned potential and then loosely by DFT, which in a few left the potential's cell as it was.", "In our tests the cohesive energies of 22 transition metals missed by 0.4 eV per atom on average, and a compound carries its elements' errors in proportion.", "The states at the Fermi level are averaged over about 0.1 eV.", "A label such as S1 counts that element's sites, in the structure's order.", "The formation energy is relative to bcc Ta and orthorhombic S₈.", "Our list of phases has no other structure of this formula, so none was compared."], "values": {"formation_energy_eV_per_atom": -0.542, "energy_above_hull_meV_per_atom": 101, "cohesive_energy_eV_per_atom": 4.5, "band_gap_eV": 0.0, "states_at_fermi_level_per_eV_per_atom": 0.27, "unenhanced_sommerfeld_coefficient_mJ_per_K2_per_mol_of_atoms": 0.64, "density_g_per_cm3": 4.41, "volume_Å3_per_atom": 21.4, "magnetic_order": "none", "formation_energy_with_spin_orbit_eV_per_atom": -0.538, "band_gap_with_spin_orbit_eV": 0.0, "states_at_fermi_level_with_spin_orbit_per_eV_per_atom": 0.28, "dimensions_of_bonding": 2, "is_polar": false, "nearest_neighbours_Å": {"S–S": 2.0, "Ta–S": 2.43}, "neighbours": {"Ta": "8 S at 2.43 to 2.58 Å", "S1": "2 Ta at 2.43 and 2.48 Å (90° apart)", "S2": "1 S at 2.00 Å and 1 Ta at 2.58 Å (S–S–Ta 111°)", "S3": "1 S at 2.06 Å and 2 Ta at 2.55 Å"}, "shortest_distances_of_other_pairs_Å": {"Ta–Ta": 3.46}, "lowest_mixture_of_other_formulas": [{"formula": "TaS3", "space_group": "P2_1/m", "share_of_atoms": 0.667, "formation_energy_eV_per_atom": -0.964, "structure_is_from": "the Materials Project"}, {"formula": "S", "share_of_atoms": 0.333}], "energy_above_that_mixture_meV_per_atom": 101}, "structure": {"cell": {"a": 3.459, "b": 11.832, "c": 6.506, "beta": 105.35}, "sites": [["Ta", "2e", 0.2309, 0.25, 0.0852], ["S", "2e", 0.5837, 0.25, 0.8077], ["S", "4f", 0.147, 0.0499, 0.9227], ["S", "4f", 0.1451, 0.6628, 0.6651]], "relaxed_in": "r²SCAN+rVV10", "before_relaxation": {"source": "a calculated one from the Alexandria database", "space_group": "P2_1/m", "cell": {"a": 3.476, "b": 11.911, "c": 7.15, "beta": 104.02}, "sites": [["Ta", "2e", 0.2285, 0.25, 0.0784], ["S", "2e", 0.5942, 0.25, 0.8255], ["S", "4f", 0.1508, 0.0505, 0.9302], ["S", "4f", 0.1582, 0.6632, 0.6943]]}}, "notes_on_the_results": {"notes": ["Through its 8 S, Ta shares faces with 2 Ta.", "The strongest bonds, judged by their lengths, form layers, and the shortest contact between those is S–S at 3.57 Å.", "No lower state came from starting with parallel spins.", "Its electrons could fill whole bands, but these overlap the next by at least 1.49 eV."]}, "run_times": {"relaxation_and_ground_state": ["The learned potential PET-MAD, first guess at the structure, which DFT may not use (12 atoms): 14 s on 4 vCPUs (Intel Xeon).", "r²SCAN+rVV10 single point (12 atoms, 36 k-points, spin-polarised): 16 s on 4 vCPUs (Intel Xeon).", "r²SCAN+rVV10 single point, 3 runs (12 atoms, 144 k-points, light settings): from 6 s to 10 s (spin-polarised) on 16 vCPUs, summing to 24 s.", "r²SCAN+rVV10 relaxation, 2 runs (12 atoms): 16 s (160 k-points, 10 steps) and 20 s (336 k-points, 6 steps) on 16 vCPUs (AMD EPYC).", "r²SCAN+rVV10 single point with band energies (12 atoms, 198 k-points, bands at 294 k-points): 13 s on 16 vCPUs (AMD EPYC).", "r²SCAN+rVV10 single point with density of states (12 atoms, 80 k-points, 640-point k-mesh for the density of states): 12 s on 16 vCPUs (Intel Xeon).", "r²SCAN+rVV10+SOC single point with density of states (12 atoms, 80 k-points, 640-point k-mesh for the density of states): 40 s on 16 vCPUs (Intel Xeon).", "Together these used 35 vCPU-minutes."]}}